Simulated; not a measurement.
{"formula": "Y2MnSi", "space_group": "Amm2", "property": "orbital make-up of the electronic states", "method": {"name": "r²SCAN, with Löwdin's projections of the states", "program": "our DFT code", "known_error": "In our tests on 61 crystals, our DFT code and VASP agreed within 0.05 eV on a centre and 1 point on a share nine times in ten, but another choice of orbitals often changes a share by 10 to 60% of itself, and typically moves a centre by 0.1 eV, or by 0.3 for an early metal's d and 0.7 for a metal's p."}, "notes": ["Our DFT code projects the states on free atoms' orbitals, made orthogonal by Löwdin's method, and our own script averages over energy, so counts and shares are approximate.", "A shell's centre is the mean energy of the middle 80% of its filled states, over all its element's atoms, and its marks are the means around their 10% and 90% points. Its count includes its share of the bonds, so a formally empty shell has one too.", "Energies are from the Fermi level, and states are counted down to −12 eV, or −17 for Y 4d and Si 3p. A shell may have gaps between its marks, so its centre is a mean and needn't be a level. Weight in a distant band can pull a mark far out, and the centre too.", "Densities of states are of both spins, and are converged to about 5%, except beside narrow peaks and in dips. Those at the Fermi level are averaged over about 0.1 eV, so beside a steep edge they take in its tail.", "The rest of the states lies in shells that aren't named, such as most elements' outer s, or in no orbital, as between the atoms. Most metals' empty p shells aren't projected on, so their neighbours' counts and shares take in part of that weight.", "The d shell of Y is wide enough to take in part of the neighbours' states, so its weight in the filled states and at the Fermi level can be too high.", "The remaining notes are on the crystal's structure and ground state.", "r²SCAN can give a metal moments that are too large, or that the real one lacks, and can choose the wrong order."], "structure": {"cell": {"a": 4.143, "b": 4.073, "c": 11.121}, "sites": [["Y", "2a", 0, 0, 0], ["Y", "2b", 0.5, 0, 0.2853], ["Mn", "2a", 0, 0, 0.7081], ["Si", "2b", 0.5, 0, 0.5746]], "relaxed_in": "r²SCAN", "starting_structure": "a calculated one from the Alexandria database"}, "values": {"filled_shells": {"Y 4d": {"electrons_per_atom": 2.1, "centre_eV": -1.63, "lower_mark_eV": -4.9, "upper_mark_eV": -0.3}, "Mn 3d": {"electrons_per_atom": 5.5, "centre_eV": -3.18, "lower_mark_eV": -3.9, "upper_mark_eV": -1.2}, "Si 3p": {"electrons_per_atom": 3.4, "centre_eV": -2.19, "lower_mark_eV": -4.0, "upper_mark_eV": -0.6}}, "states_at_the_fermi_level_per_eV_per_atom": 0.73, "mean_states_per_eV_per_atom_in_ranges_from_the_fermi_level": {"−1.5 to 0 eV": 0.83, "−0.3 to 0 eV": 0.56, "0 to 0.3 eV": 0.69, "0 to 1.5 eV": 0.84}, "shares_at_the_fermi_level_percent": {"Y 4d": 57, "Mn 3d": 20, "Si 3p": 6, "the rest": 17}, "states_at_the_fermi_level_per_eV_per_atom_of_its_element": {"Y 4d": 0.83, "Mn 3d": 0.59, "Si 3p": 0.19}}, "ground_state": {"method": "r²SCAN", "program": "our DFT code", "energy_above_hull_meV_per_atom": 38, "magnetic_order": "ferromagnetic"}, "notes_on_the_results": {"notes": ["Within 1.5 eV of the Fermi level the density of states, per eV and atom and averaged over about 0.1 eV, is highest (1.30) at +1.05 eV. Within 1.5 eV of the Fermi level it is lowest (0.47) at −0.25 eV."]}, "run_times": {"this_property": ["Our DFT code, r²SCAN single point with density of states (4 atoms, 9×9×9 k-mesh, 4,624-point k-mesh for the density of states, spin-polarised): 57 s on 16 vCPUs (Intel Xeon)."]}}